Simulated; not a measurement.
{"formula": "CoSbF5", "space_group": "C2/c", "property": "dielectric response", "method": {"name": "r²SCAN+U (U = 2.3 eV on Co) finite displacements for the vibrations and the Born charges, by forces and Berry phases, and HSE06 perturbation theory for the electronic permittivity, at 0 K, in its magnetic order", "program": "dft", "known_error": "In our tests of this method on magnetic insulators in which HSE06 gave a value, most of them with a U, the electronic permittivity was typically 5% from the measured one (12 crystals, whose mean errors reached 10%), and the static one typically 7% (15, many measured at room temperature, whose mean errors reached 21%)."}, "notes": ["Perturbation theory here doesn't take r²SCAN with spin, so the electronic permittivity is HSE06's, on the same structure.", "The indices and the reflectance, at normal incidence, hold well below the gap and above the vibrations, and the polarisability is by Clausius and Mossotti's relation. A single permittivity is a mean over directions, and the single index and the reflectance follow from the mean electronic permittivity. The principal indices are listed lowest first, and the birefringence is their spread.", "Tensors have x along a and y in the plane of a and b, and a Born tensor is that of the atom at its site's listed position, with a row for each direction of the field. An element's sites are numbered in the structure's order.", "The listed frequencies are harmonic, at Γ and transverse, with each degenerate set given once, and a negative one is imaginary. Stability away from Γ wasn't calculated.", "The values leave out spin–orbit coupling.", "The remaining notes are on the crystal's structure and ground state.", "In our tests on five chlorides and bromides, the gap in r²SCAN with a U was up to 1.5 eV too narrow. We have tested no fluoride, whose gap may be several eV too narrow.", "r²SCAN+U can choose the wrong magnetic order, or give one to a crystal that really has none."], "caution": "Some of these results are doubtful; see the notes after them.", "structure": {"cell": {"a": 6.971, "b": 7.317, "c": 7.425, "beta": 98.25}, "sites": [["Co", "4a", 0, 0, 0], ["Sb", "4e", 0, 0.455, 0.25], ["F", "4e", 0, 0.9097, 0.25], ["F", "8f", 0.1166, 0.25, 0.1313], ["F", "8f", 0.2137, 0.4264, 0.4847]], "relaxed_in": "r²SCAN+U (U = 2.3 eV on Co)", "starting_structure": "a calculated one from the Alexandria database"}, "values": {"static_permittivity": null, "electronic_permittivity": 2.7, "ionic_permittivity": null, "refractive_index": 1.64, "principal_refractive_indices": [1.59, 1.636, 1.706], "birefringence": 0.115, "reflectance_below_the_gap": 0.059, "electronic_polarisability_Å3_per_formula_unit": 8.11, "static_permittivity_tensor": null, "electronic_permittivity_tensor": [[2.68, 0, 0.02], [0, 2.53, 0], [0.02, 0, 2.91]], "born_charges_e": [{"site": "Co", "mean": 2.4, "tensor": [[2.48, -0.27, -0.08], [0.1, 2.2, 0.05], [0.24, -0.09, 2.5]]}, {"site": "Sb", "mean": 3.76, "tensor": [[3.35, 0, 0.47], [0, 3.28, 0], [0.34, 0, 4.64]]}, {"site": "F1", "mean": -1.18, "tensor": [[-0.88, 0, 0.17], [0, -0.96, 0], [0.13, 0, -1.7]]}, {"site": "F2", "mean": -1.13, "tensor": [[-0.8, 0.51, 0.2], [0.26, -1.64, -0.48], [0.16, -0.61, -0.95]]}, {"site": "F3", "mean": -1.36, "tensor": [[-1.68, 0.09, -0.48], [0.02, -0.62, -0.12], [-0.51, 0.08, -1.78]]}], "infrared_active_frequencies_cm-1": [40, 109, 119, 130, 152, 153, 161, 197, 200, 220, 231, 251, 285, 299, 304, 342, 360, 412, 465, 480, 521], "permittivity_that_each_adds": null, "other_optical_frequencies_cm-1": [-38, 77, 97, 139, 167, 171, 187, 190, 230, 235, 281, 282, 311, 316, 398, 435, 533, 540], "highest_polar_longitudinal_frequency_cm-1": 586}, "ground_state": {"method": "r²SCAN+U", "program": "dft", "energy_above_hull_meV_per_atom": 68, "magnetic_order": "antiferromagnetic"}, "notes_on_the_results": {"notes": ["The static permittivity is too unsure to count as a result. A vibration at Γ is imaginary, at 38i cm⁻¹, so in r²SCAN+U the crystal would distort, unless zero-point motion or heat holds it. The ions' response holds only at a minimum. Moving the atoms along the vibration at 38i cm⁻¹ would lower the space group to P-1. As calculated, the static permittivity would be 7.62 along b, and from 9.85 to 35.3 in the plane of a and c, with a mean of 17.6.", "The lowest optical vibration's kinetic energy is 75% F and 25% Sb, and the highest one's 92% F.", "By site, the lowest vibration's kinetic energy is 47% F3, 26% F1 and 25% Sb.", "The structure's symmetry forbids piezoelectricity.", "For comparison, the crystal was relaxed again and calculated wholly in PBEsol, with a U of 3.32 eV on Co. Its volume there is 1.1% smaller. Its gap on the k-mesh is then 3.20 eV. That gives a mean electronic permittivity of 3.10 and no firm static one, with the lowest vibration at 46i cm⁻¹. That relaxation, and any run in PBEsol with phonons or Berry phases, count in this record's times, but not in its values."]}, "run_times": {"this_property": ["r²SCAN+U finite-difference Γ-point phonons with their ground state (14 atoms, 48 k-points, spin-polarised): 5.8 min on 16 vCPUs (Intel Xeon).", "r²SCAN+U single point with Berry-phase polarisation, 24 runs (14 atoms, 75 k-points, spin-polarised): 9 to 43 s each on 16 vCPUs, summing to 7.1 min.", "HSE06 single point (14 atoms, 16 k-points, spin-polarised): 3.4 min on 16 vCPUs (Intel Xeon).", "HSE06 DFPT permittivity and Born charges with their ground state (14 atoms, 16 k-points, further k-points of its own for the field's response, spin-polarised): 3.2 min on 16 vCPUs (AMD EPYC).", "PBEsol+U single point, 4 runs (14 atoms, spin-polarised): from 10 s (32 k-points, light settings) to 18 s (48 k-points) on 4 vCPUs (Intel Xeon), summing to 58 s.", "PBEsol+U single point (14 atoms, 240 k-points, spin-polarised): 14 s on 16 vCPUs (AMD EPYC).", "PBEsol+U search for the lowest filling of the orbitals, 2 runs (14 atoms, 16 k-points, spin-polarised, light settings): 27 to 89 s each on 4 vCPUs (Intel Xeon).", "PBEsol+U relaxation (14 atoms, 48 k-points, spin-polarised, 8 steps): 10 s on 16 vCPUs (AMD EPYC).", "PBEsol+U single point with band energies, 2 runs (14 atoms, 240 k-points, spin-polarised): 15 s (bands at 151 k-points) and 18 s (bands at 21 k-points) on 16 vCPUs.", "PBEsol+U DFPT Γ-point phonons, permittivity and Born charges with their ground state (14 atoms, 45 k-points, 96-point k-mesh for the field's response in a reduced basis, spin-polarised): 4.3 min on 16 vCPUs (AMD EPYC).", "Together these used 6.8 vCPU-hours."]}}